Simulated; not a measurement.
{"formula": "K2AuSb", "space_group": "Cmcm", "property": "barrier to an ion's migration", "of": {"ion": "Sb", "charge": -3, "mechanism": "vacancy", "path": "the easiest"}, "method": {"name": "a search for hops in the learned potential PET-MAD, which gave no path to be calculated in r²SCAN+rVV10", "program": "UPET 0.3.1 and ASE 3.30", "known_error": "Ions with a charge of over 2, whose supercells err more, weren't tested against measurements, but plain r²SCAN missed 15 measured barriers of other vacancies by 0.12 eV on average."}, "notes": ["Within one search, any second potential only recalculates the energies, with no atom moved, and its figures aren't given here.", "The values leave out spin–orbit coupling.", "The remaining notes are on the crystal's structure and ground state.", "Without spin–orbit coupling, a narrow gap in r²SCAN+rVV10 of a compound of Sb, Te, Hg or Tl can be too wide as well as too narrow."], "values": {"barrier_eV": null}, "structure": {"cell": {"a": 10.383, "b": 7.841, "c": 6.458}, "sites": [["K", "8g", 0.1701, 0.3329, 0.25], ["Au", "4a", 0, 0, 0], ["Sb", "4c", 0, 0.7308, 0.25]], "relaxed_in": "r²SCAN+rVV10", "starting_structure": "a calculated one from the Materials Project"}, "ground_state": {"method": "r²SCAN+rVV10", "program": "dft", "energy_above_hull_meV_per_atom": 0, "magnetic_order": "none"}, "notes_on_the_results": {"notes": ["No barrier is given, since in the learned potential PET-MAD an atom of Au leaves its own site and fills the vacancy, which is then no longer one of Sb.", "The search ran in the learned potential PET-MAD, in a supercell of 64 atoms that repeats every 13.0 Å, with the crystal's lattice held. The vacancy and its saddles were then relaxed again in a cell of 320 atoms (22.8 Å), whose energies are given. The potential has no notion of charge.", "The vacancy can rest in several forms. The lowest turned up only along one of the paths, and is on a single site (1 atom of Au has moved 2.8 Å). Another, which is 0.07 eV higher, is on a single site.", "Energies are counted from the vacancy's lowest form. The lowest hops are one of 5.32 Å along ⟨011⟩, with its saddle at 1.54 eV; one of 4.85 Å along ⟨011⟩, at 2.33 eV; one of 6.51 Å along ⟨110⟩, at 2.89 eV; one of 6.12 Å along ⟨101⟩, at 2.96 eV; one of 6.46 Å along c, at 2.99 eV. Of 6 candidate hops, 5 were followed to a saddle.", "As the potential relaxes them, without DFT, the hops that it followed to a saddle cross the crystal along c at 1.54 eV, which fails a check and may be far off. That figure doesn't count as a value. Every barrier, place, length and energy here, but the perfect crystal's, comes from structures that the learned potential relaxed and DFT didn't."]}, "run_times": {"this_property": ["The learned potential PET-MAD, relaxations and nudged elastic bands for a vacancy's hops, then single points of the smaller cell in PET-OMat (63 atoms, at least 5 paths, minima and saddles relaxed again with 319 atoms): 50 min on 16 vCPUs (AMD EPYC)."]}}